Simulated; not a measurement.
{"formula": "Pd2Al", "space_group": "Pnma", "property": "relaxed structure and ground state", "method": {"name": "r²SCAN+D4", "program": "dft", "in_general": "The crystal is relaxed with density functional theory in a plane-wave PAW code, using r²SCAN+D4, with spin. That is r²SCAN, a meta-GGA functional, with the D4 correction for dispersion forces. DFT starts from a learned potential's guess (PET-MAD or PET-OMat) where that lies near the starting structure, and from the starting structure too where the guess goes far. A few collinear magnetic orders are tried wherever a moment survives, and the relaxation keeps the starting symmetry unless such an order lowers it. All this is at 0 K, for perfectly ordered crystals, without zero-point energy, spin–orbit coupling or a Hubbard U. D4 adds an attraction between pairs of atoms, whose strength goes by their elements, their numbers of neighbours and their estimated charges, and a term for triples. For many elements the pairs' strength can change abruptly with the number of neighbours, which put steps of up to 40 meV per atom in the energies of their measured crystals as we scaled the cells. Such steps turned up with Be, Na, Mg, K, Ca, Cr, Mn, Fe, Co, Ni, Rb, Sr, Tc, Ru, Pd, In, Sn, Cs, Ba, Eu, Re, Os, Tl and Pb, though seldom with some of them. Smaller ones, of up to about 7 meV per atom, also turned up with some of the other elements, most often Mo and W."}, "notes": ["The dispersion term of r²SCAN+D4 can change abruptly with an atom's number of neighbours. As we scaled measured crystals' cells, this put steps of up to 23 meV per atom in the energies of some with Pd. We didn't check this crystal or its elements' references for such a step. One could make its cell and energy wrong."], "structure": {"cell": {"a": 5.399, "b": 4.066, "c": 7.765}, "sites": [["Pd", "4c", 0.0414, 0.25, 0.2121], ["Pd", "4c", 0.1656, 0.25, 0.567], ["Al", "4c", 0.1944, 0.25, 0.8957]], "relaxed_in": "r²SCAN+D4", "starting_structure": "a calculated one from the Materials Project", "before_relaxation": {"space_group": "Pnma", "cell": {"a": 5.42, "b": 4.072, "c": 7.813}, "sites": [["Pd", "4c", 0.0426, 0.25, 0.2118], ["Pd", "4c", 0.1658, 0.25, 0.5661], ["Al", "4c", 0.1946, 0.25, 0.8949]]}}, "values": {"volume_Å3_per_atom": 14.2, "density_g_per_cm3": 9.35, "formation_energy_eV_per_atom": -0.839, "band_gap_eV": 0.0, "magnetic_order": "none"}, "notes_on_the_results": {"notes": ["Relaxed Pd₂Al: space group Pnma, 12 atoms in the primitive cell, 14.20 Å³ per atom, 9.35 g/cm³", "Neighbours: Pd1 has 5 Al (2 at 2.54, 1 at 2.59 and 2 at 2.86 Å) and 8 Pd at 2.76 to 2.97 Å. Pd2 has 5 Al (2 at 2.54, 2 at 2.56 and 1 at 2.87 Å) and 8 Pd at 2.81 to 2.97 Å. Al has 10 Pd at 2.54 to 2.87 Å. The shortest Al–Al distance is 3.34 Å.", "Formation energy: −0.839 eV per atom, from fcc Pd (space group Fm-3m, ferromagnetic in r²SCAN+D4, unlike the real metal; the moments lower it by about 10 meV per atom) and fcc Al (space group Fm-3m).", "Magnetism: no moments. No lower state came from starting with parallel spins.", "Band gap (r²SCAN+D4): none, so it is a metal. The density of states at the Fermi level, averaged over about 0.1 eV, is 0.37 per eV per atom."]}, "run_times": {"this_calculation": ["r²SCAN+D4 single point, 4 runs (12 atoms): from 12 s to 38 s (both of those: 210 k-points, spin-polarised, light settings) on 4 vCPUs (AMD EPYC), summing to 88 s.", "r²SCAN+D4 single point (12 atoms, 540 k-points): 13 s on 16 vCPUs (AMD EPYC).", "r²SCAN+D4 relaxation, 2 runs (12 atoms): 9 s (540 k-points, 4 steps) and 18 s (240 k-points, 5 steps) on 16 vCPUs (AMD EPYC).", "r²SCAN+D4 single point with band energies (12 atoms, 280 k-points, bands at 240 k-points): 14 s on 16 vCPUs (Intel Xeon).", "Together these used 20 vCPU-minutes."]}}